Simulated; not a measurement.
{"formula": "Ca4Ce3NpN8", "space_group": "R-3m", "property": "relaxed structure and formation energy", "method": {"name": "r²SCAN", "program": "dft", "known_error": "On compounds of Pa to Cm in our tests, with or without rVV10, it missed over 50 measured formation enthalpies by 0.07 to 0.08 eV per atom and 147 volumes by 2.2% on average."}, "notes": ["A learned potential took the relaxation's first steps, and DFT finished it. No distortion of lower symmetry was looked for, except any that an order of spins or orbitals brings, so the crystal may be unstable against one.", "The values with spin–orbit coupling rest on a further run, with no atom moved and the spins started along c. All the others leave it out. With Pa to Cm we haven't tested the coupling's effect on the formation energy against measurement, and it can differ much between functionals and between programs.", "The hull is built from a list of measured and predicted phases of these elements, in the same method. Most of those were relaxed by a learned potential and then loosely by DFT, which in a few left the potential's cell as it was.", "In our tests the cohesive energies of Th to Cm missed by up to 1 eV per atom.", "A label such as Ca1 counts that element's sites, in the structure's order.", "The formation energy is relative to fcc Ca, fcc Ce, α-Np and N₂ molecules.", "Our list of phases has no other structure of this formula, so none was compared.", "A partly filled 5f shell has several states in r²SCAN, and a calculation can end in one that is up to 0.1 eV per atom above the lowest, with another gap and another ranking of the magnetic orders.", "The moments on neptunium are the spins alone, without the orbital moment, which opposes the spin and is usually as large or larger. The real moments on neptunium, and their order, may be quite different, or they may vanish.", "Neptunium has no stable isotope, so this crystal is radioactive.", "Whether the band gap is direct is left open, since the calculated cell, of 32 atoms, is nearly 8 copies of a smaller one, whose bands it folds together. r²SCAN puts the filled 5f levels of neptunium too high and the empty ones too low, so the real gap may be much wider than r²SCAN's.", "With spin–orbit coupling a gap in r²SCAN is usually too narrow, so it needn't be nearer the real one than the gap without.", "r²SCAN can choose the wrong magnetic order, or give one to a crystal that really has none."], "caution": "Some of these results are doubtful; see the notes after them.", "structure": {"cell": {"a": 7.114, "c": 17.083}, "sites": [["Ca", "3a", 0, 0, 0], ["Ca", "9e", 0.5, 0, 0], ["Ce", "9d", 0.5, 0, 0.5], ["Np", "3b", 0, 0, 0.5], ["N", "6c", 0, 0, 0.2403], ["N", "18h", 0.1645, 0.8355, 0.5737]], "relaxed_in": "r²SCAN", "before_relaxation": {"source": "a calculated one from the Alexandria database", "space_group": "R-3m", "cell": {"a": 7.116, "c": 17.143}, "sites": [["Ca", "3a", 0, 0, 0], ["Ca", "9e", 0.5, 0, 0], ["Ce", "9d", 0.5, 0, 0.5], ["Np", "3b", 0, 0, 0.5], ["N", "6c", 0, 0, 0.24], ["N", "18h", 0.1587, 0.8413, 0.5729]]}}, "values": {"formation_energy_eV_per_atom": -1.522, "energy_above_hull_meV_per_atom": 1, "cohesive_energy_eV_per_atom": 5.45, "band_gap_eV": 0.64, "density_g_per_cm3": 6.19, "volume_Å3_per_atom": 15.6, "magnetic_order": "antiferromagnetic", "kind_of_order_is_decided_in_this_method": false, "net_moment_μB_per_formula_unit": 0.0, "formation_energy_with_spin_orbit_eV_per_atom": -1.528, "band_gap_with_spin_orbit_eV": 0.52, "dimensions_of_bonding": 3, "is_polar": false, "nearest_neighbours_Å": {"Np–N": 2.39, "Ce–N": 2.41, "Ca–N": 2.59}, "neighbours": {"Ca1": "6 N at 2.62 Å [CaN₆ octahedron, angles 87 to 93°]", "Ca2": "6 N (4 at 2.59 and 2 at 2.60 Å) [CaN₆ octahedron, angles 86 to 94°]", "Ce": "6 N (2 at 2.41 and 4 at 2.42 Å), 6 Ca at 3.51 Å, 4 Ce at 3.56 Å and 2 Np at 3.56 Å [CeN₆ octahedron, angles 84 to 96°]", "Np": "6 N at 2.39 Å, 6 Ca at 3.51 Å and 6 Ce at 3.56 Å [NpN₆ octahedron, angles 85 to 95°]", "N1": "3 Ce at 2.41 Å and 3 Ca at 2.60 Å", "N2": "1 Np at 2.39 Å, 2 Ce at 2.42 Å and 3 Ca (2 at 2.59 and 1 at 2.62 Å)"}, "shortest_distances_of_other_pairs_Å": {"Ca–Ca": 3.56}, "lowest_mixture_of_other_formulas": [{"formula": "CaCeN2", "space_group": "R-3m", "share_of_atoms": 0.5, "formation_energy_eV_per_atom": -1.522, "structure_is_by_analogy": true}, {"formula": "Ca2NpN3", "space_group": "C2/m", "share_of_atoms": 0.375, "formation_energy_eV_per_atom": -1.465, "structure_is_by_analogy": true}, {"formula": "CeN", "space_group": "Fm-3m", "share_of_atoms": 0.125, "formation_energy_eV_per_atom": -1.7, "structure_is_from": "the Materials Project"}], "energy_above_that_mixture_meV_per_atom": 1}, "notes_on_the_results": {"notes": ["Through its 6 N, Ca1 shares edges with 6 Ca and 6 Ce, and corners with 6 Np. Through its 6 N, Ca2 shares edges with 6 Ca, 4 Ce and 2 Np, and corners with 6 Ce. Through its 6 N, Ce shares edges with 6 Ca, 4 Ce and 2 Np, and corners with 6 Ca. Through its 6 N, Np shares edges with 6 Ca and 6 Ce, and corners with 6 Ca.", "The magnetic order is undecided, since the states that were compared may fill their orbitals differently.", "Spin–orbit coupling changes the gap by at most a third, and on average narrows the direct gaps by under a third of the least one, so the bands are taken not to be inverted by it. Its band edges weren't searched for again with spin–orbit coupling, so its gap with that may be too wide.", "A run with spin–orbit coupling can settle in several states, so it was started both afresh and from the saved density of a run without the coupling. The start from the density gives the values with the coupling, since it ended 122 meV per Np atom below the fresh start, which had a gap of 0.45 eV. These starts can't rule out a still lower state. Each run that read the density was on the DFT code, and its time includes a repeat of the run that saved it."]}, "run_times": {"relaxation_and_ground_state": ["The learned potential PET-OMat, first guess at the structure, which DFT may not use (16 atoms): 19 s on 4 vCPUs (AMD EPYC).", "r²SCAN single point, 7 runs (16 atoms): from 48 s (5×5×5 k-mesh, light settings) to 7.9 min (4×4×4 k-mesh, spin-polarised, light settings) on 4 vCPUs (Intel Xeon), summing to 18 min.", "r²SCAN single point, 7 runs (spin-polarised): from 22 s (32 atoms, 64 k-points, light settings) to 8.3 min (32 atoms, 81 k-points) on 16 vCPUs, summing to 19 min.", "r²SCAN relaxation, 3 runs (spin-polarised): from 3.0 min (16 atoms, 196 k-points, 7 steps) to 5.8 min (32 atoms, 32 k-points, 6 steps) on 16 vCPUs (Intel Xeon), summing to 13 min.", "r²SCAN single point with band energies, 3 runs (32 atoms, spin-polarised): from 4.7 min (81 k-points, bands at 10 k-points) to 5.9 min (81 k-points, bands at 79 k-points) on 16 vCPUs, summing to 15 min.", "r²SCAN+SOC single point with band energies, 2 runs (32 atoms, 24 k-points, bands at 12 k-points): 18 min each on 16 vCPUs (Intel Xeon).", "Together these used 24 vCPU-hours."]}}